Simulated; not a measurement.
{"formula": "Ca2GeSiN4", "space_group": "I-4", "property": "point defect", "of": {"defect": "N vacancy"}, "method": {"name": "HSE06 supercell at one k-point, with the atoms held where r²SCAN left them after a search in PBEsol, and corrected for its size", "program": "VASP 6.6.1, with our DFT code for the band gap and the permittivities, and pydefect 0.10.1 for the correction", "known_error": "Seven anion vacancies' levels were 0.5 eV from measured ones on average."}, "notes": ["Charges from +3 to −3 were calculated, in a supercell of 64 atoms whose images lie 10.3 Å apart. There, at one mean-value k-point, away from Γ, VASP relaxed 20 defect structures with PBEsol, and then, with r²SCAN, the best at each charge that the defect held. A relaxation stops, often at its first step in the second functional, once it is predicted to gain under 4 meV more in the first or 8 meV in the second, and that gain is counted. One that runs out of steps may have up to 50 meV left. The size correction (after Kumagai and Oba) uses a static permittivity of 11 to 21 by axis.", "The remaining notes are on the crystal's structure and ground state.", "The gap in r²SCAN is typically 20 to 30% too narrow, by our tests."], "caution": "Some of these results are doubtful; see the notes after them.", "values": {"host_band_gap_eV": 5.01, "stable_charges": null, "transition_levels": [{"charges": "+3/+2", "above_valence_band_eV": 0.86, "below_conduction_band_eV": 4.15}, {"charges": "+2/+1", "above_valence_band_eV": 0.98, "below_conduction_band_eV": 4.03}, {"charges": "+1/0", "above_valence_band_eV": 3.17, "below_conduction_band_eV": 1.83}, {"charges": "0/-1", "above_valence_band_eV": 3.28, "below_conduction_band_eV": 1.72}, {"charges": "-1/-3", "above_valence_band_eV": null, "below_conduction_band_eV": null}]}, "structure": {"cell": {"a": 5.327, "c": 7.068}, "sites": [["Ca", "2a", 0, 0, 0], ["Ca", "2c", 0, 0.5, 0.25], ["Ge", "2b", 0, 0, 0.5], ["Si", "2d", 0, 0.5, 0.75], ["N", "8g", 0.1591, 0.2599, 0.6295]], "relaxed_in": "r²SCAN", "starting_structure": "a calculated one from the Open Quantum Materials Database"}, "ground_state": {"method": "r²SCAN", "program": "our DFT code", "energy_above_hull_meV_per_atom": 16, "magnetic_order": "none"}, "notes_on_the_results": {"notes": ["VASP then ran HSE06 on seven of the defect's structures and on the perfect cell, with the atoms held. Those are the states that were stable in r²SCAN or might become so, and the hybrid hasn't tested any other charge. The valence-band top is the perfect cell's highest level, moved by r²SCAN's step from its k-point to the true top, and the gap of 5.0 eV is HSE06's by our DFT code.", "The study in r²SCAN has these doubts. At a charge of −3, but for the move of the conduction-band bottom to HSE06's, electrons are bound hardly more deeply than in the perfect crystal, if at all, and may lie on the host. So that charge isn't counted. Whether a charge more negative than −1 is stable isn't known, since that turns on an energy that this method can't give. The hybrid ran only on its structures, so a level beside a charge of −3 isn't settled here either.", "As the Fermi level rises through the gap, the defect's charge seems to go from +3 to +2, then +1, then 0, then −1, then −3. (+3/+2) lies 0.86 eV above the valence-band top and 4.15 eV below the conduction-band bottom. (+2/+1) lies 0.98 eV above the valence-band top and 4.03 eV below the conduction-band bottom. (+1/0) lies 3.17 eV above the valence-band top and 1.83 eV below the conduction-band bottom. (0/−1) lies 3.28 eV above the valence-band top and 1.72 eV below the conduction-band bottom. (−1/−3) isn't settled, and came out 4.47 eV above the valence-band top and 0.53 eV below the conduction-band bottom. It takes more than one electron at once (negative U), and there the charge −2 lies 0.32 eV higher.", "Counting from the valence-band top, the study from r²SCAN's energies, in the same gap, has (+3/+2) at 0.76 eV; (+2/+1) at 0.99 eV; (+1/0) at 3.14 eV; (0/−1) at 3.31 eV; (−1/−3) at 4.41 eV. Not all of that study's levels are settled.", "At a charge of +3, its nearest Si (at first 1.76 Å away) moves about 0.4 Å outwards, and its nearest Ge (at first 1.86 Å away) moves about 0.3 Å outwards. At a charge of +2, with one unpaired electron and 64% of the atoms' spin on one Ge and two N, its nearest Si (at first 1.76 Å away) moves about 0.35 Å outwards, and its nearest Ge (at first 1.86 Å away) moves by under 0.05 Å on average. At a charge of +1, its nearest Si (at first 1.76 Å away) moves about 0.1 Å outwards, and its nearest Ge (at first 1.86 Å away) moves about 0.15 Å inwards. At a charge of 0, with one unpaired electron and 57% of the atoms' spin on one Si, one Ge and one N, its nearest Si (at first 1.76 Å away) moves about 0.05 Å outwards, and its nearest Ge (at first 1.86 Å away) moves about 0.1 Å inwards. At a charge of −1, its nearest Si (at first 1.76 Å away) moves by under 0.05 Å on average, and its nearest Ge (at first 1.86 Å away) moves about 0.1 Å inwards.", "The charges +2 and 0 are stable by 0.06 eV at most, which is within this method's error, so they may not all be stable. HSE06 often makes so wide a gap too narrow, by a few tenths of an eV or, in the widest, by over 2 eV, so levels may lie further from one edge or both than is given, and one just inside the true gap may be missed.", "The remaining notes are on the crystal's structure and ground state.", "The crystal lies 16 meV per atom above another structure of this formula, one from our own calculations in space group Pc."]}, "run_times": {"this_property": ["Our DFT code, r²SCAN single point (8 atoms, 108 k-points): 5 s on 4 vCPUs (AMD EPYC).", "Our DFT code, HSE06 single point with band energies (8 atoms, 4×4×4 k-mesh, bands at 2 k-points): 15 s on 16 vCPUs (AMD EPYC).", "Our DFT code, r²SCAN single point with band energies (8 atoms, 6×6×6 k-mesh, bands at 4 k-points): 7 s on 4 vCPUs (AMD EPYC).", "Our DFT code, r²SCAN DFPT Γ-point phonons, permittivity and Born charges with their ground state (8 atoms, 108 k-points, further k-points of its own for the field's response): 13 s on 16 vCPUs (AMD EPYC).", "pydefect, finite-size charge corrections, 29 runs: 2 to 3 s each on 4 vCPUs, summing to 66 s.", "Its runs, timed or not, include those on the perfect crystal, and the semilocal search for the defect's structures."]}}